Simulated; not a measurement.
{"formula": "NaVO(PO4)", "space_group": "P2_1/c", "property": "magnetic ordering temperature, exchange couplings and magnons", "method": {"name": "r²SCAN+U (U = 1 eV on V) fit to collinear orders' energies, with a classical Monte Carlo", "program": "The DFT code and UppASD 6.0.2", "known_error": "On oxides and fluorides with a U it was mostly too low, and came within a quarter of the measured ordering temperature for 7 of 9 in our first test but only 1 of 11 in a second, where it gave 0.1 to 2 times the measured one, and it was far too high for a ferromagnetic iodide."}, "notes": ["The couplings are from the energies of collinear orders, with the relaxed crystal held. 23 runs were made, in cells of up to 64 atoms. The k-meshes have 18 to 32 points.", "The magnons are from linear spin-wave theory without anisotropy.", "The Curie–Weiss temperature is much rougher than an ordering temperature, and can have the wrong sign where couplings compete.", "A coupling's neighbours are the number of such pairs that an atom of its first site has, on average.", "With the same couplings, quantum spins S would have mean-field and Curie–Weiss temperatures (S + 1)/S times as large as these classical ones.", "With a U the couplings and magnons may still be too strong. Classical spins order too low, which can hide that in the temperature.", "The remaining notes are on the crystal's structure and ground state.", "r²SCAN+U can choose the wrong magnetic order, or give one to a crystal that really has none.", "A U can give moments to a compound with one d electron that really has none, as it does the metal SrVO₃, and VO₂, whose ions really pair."], "values": {"neel_temperature_K": 8.2, "mean_field_temperature_K": 15, "curie_weiss_temperature_K": 0.55, "model_keeps_the_order": true, "magnon_bandwidth_meV": 12, "fastest_magnon_speed_km_per_s": 2.4, "slowest_magnon_speed_km_per_s": 0.88, "mean_spins_with_what_they_induce_μB": {"V": 1.0}, "chief_couplings": [{"pair": "V–V", "distance_Å": 3.52, "neighbours": 2, "spins": "parallel", "J_meV": 1.07}, {"pair": "V–V", "distance_Å": 5.09, "neighbours": 1, "spins": "opposed", "J_meV": 0.11}, {"pair": "V–V", "distance_Å": 5.32, "neighbours": 1, "spins": "opposed", "J_meV": -1.19}, {"pair": "V–V", "distance_Å": 5.38, "neighbours": 1, "spins": "opposed", "J_meV": -1.02}, {"pair": "V–V", "distance_Å": 5.49, "neighbours": 2, "spins": "opposed", "J_meV": 0.06}, {"pair": "V–V", "distance_Å": 5.61, "neighbours": 1, "spins": "opposed", "J_meV": 0.02}, {"pair": "V–V", "distance_Å": 5.7, "neighbours": 2, "spins": "opposed", "J_meV": 0.02}, {"pair": "V–V", "distance_Å": 5.97, "neighbours": 2, "spins": "parallel", "J_meV": -0.13}, {"pair": "V–V", "distance_Å": 6.85, "neighbours": 2, "spins": "opposed", "J_meV": 0.02}, {"pair": "V–V", "distance_Å": 7.03, "neighbours": 2, "spins": "parallel", "J_meV": 0.04}, {"pair": "V–V", "distance_Å": 7.31, "neighbours": 3, "spins": "33% opposed", "J_meV": 0.01}, {"pair": "V–V", "distance_Å": 7.37, "neighbours": 2, "spins": "opposed", "J_meV": 0.0}]}, "structure": {"cell": {"a": 6.525, "b": 8.452, "c": 7.029, "beta": 114.88}, "sites": [["Na", "4e", 0.2447, 0.0842, 0.221], ["V", "4e", 0.2542, 0.7608, 0.477], ["P", "4e", 0.2497, 0.0672, 0.7485], ["O", "4e", 0.0623, 0.1724, 0.5914], ["O", "4e", 0.1549, 0.5376, 0.3736], ["O", "4e", 0.2482, 0.6825, 0.7495], ["O", "4e", 0.3564, 0.5361, 0.1325], ["O", "4e", 0.4278, 0.1818, 0.8987]], "relaxed_in": "r²SCAN+U (U = 1 eV on V)", "starting_structure": "a measured one from the Crystallography Open Database"}, "ground_state": {"method": "r²SCAN+U", "program": "dft", "energy_above_hull_meV_per_atom": 0, "magnetic_order": "antiferromagnetic"}, "notes_on_the_results": {"notes": ["They are fitted to E = −Σ J e·e over pairs of unit vectors, so a positive J favours parallel spins. There are 14 couplings, out to 7.4 Å, which take in those of longer bonds. Of the couplings, 1 is too small to tell from none, and taken as none. The fit misses the energies by 0.00 meV per spin, where those energies span 4.0 meV per spin.", "All of one atom's couplings add up to: V +3.83 meV. In such a sum each counts as positive where it favours this order. In the model, parallel spins lie 1.8 meV per spin above this order, with the structure held.", "In the model this order is stable against every small turn, so no spiral, canting or other order lies lower."]}, "run_times": {"this_property": ["r²SCAN+U single point, 23 runs (spin-polarised): from 14 s (32 atoms, 32 k-points) to 44 s (64 atoms, 18 k-points) on 16 vCPUs (AMD EPYC), summing to 9.5 min.", "UppASD, classical Heisenberg Monte Carlo temperature scan with the model's ground state and spin waves (4 spins and 42 couplings per cell, supercells of some thousands of spins): 57 s on 16 vCPUs (AMD EPYC).", "Together these used 2.8 vCPU-hours."]}}